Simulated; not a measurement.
{"formula": "Ga3BN4", "space_group": "Cm", "property": "core-level binding energy in X-ray photoemission", "of": {"line": "B 1s"}, "method": {"name": "HSE06 without the valence electrons' spin–orbit coupling, with a core electron taken out of one atom in a supercell of 72 atoms, and the valence electrons relaxed (ΔSCF)", "program": "dft", "known_error": "In our tests without moments, this calculation in HSE06 missed 25 measured lines of B to Ti by 0.45 eV on average, mostly on the low side."}, "notes": ["The hole leaves the supercell charged. The DFT code adds 0.43 eV for its periodic images, with the electrons' permittivity of 5.3 to 5.5 that it gives in r²SCAN.", "Counted from the valence band's top, an energy tells as much of that top as of the atom's charge, and a spectrum that is counted from the Fermi level would lie higher.", "The energies are the calculation's own, with no measured line to set their scale. In the supercell, the DFT code's search for a lower state of the electrons was off. Satellites, vibrations and surfaces are left out.", "The remaining notes are on the crystal's structure and ground state.", "The gap in r²SCAN is typically 20 to 30% too narrow, by our tests."], "caution": "The crystal's structure or ground state is in some doubt; see the notes after the results.", "values": {"binding_energy_from_the_valence_band_top_eV": 189.32, "counted_from": "the valence band's top"}, "structure": {"cell": {"a": 11.122, "b": 3.045, "c": 5.264, "beta": 117}, "sites": [["Ga", "2a", 0, 0, 0], ["Ga", "2a", 0.2404, 0, 0.5795], ["Ga", "2a", 0.4822, 0, 0.4809], ["B", "2a", 0.7351, 0, 0.0501], ["N", "2a", 0.0517, 0, 0.3894], ["N", "2a", 0.2871, 0, 0.256], ["N", "2a", 0.5748, 0, 0.8993], ["N", "2a", 0.8011, 0, 0.8373]], "relaxed_in": "r²SCAN", "starting_structure": "an ordered model of a disordered alloy, made by putting other elements into a structure from the Materials Project or the Crystallography Open Database and relaxing it with the learned potential PET-OMat"}, "ground_state": {"method": "r²SCAN", "program": "dft", "energy_above_hull_meV_per_atom": 271, "magnetic_order": "none"}, "notes_on_the_results": {"notes": ["The same calculation in plain r²SCAN gives 190.18 eV. Part of that difference is the core's own, and alike in all of the element's crystals.", "The remaining notes are on the crystal's structure and ground state.", "Another structure of this formula, one from the Materials Project in space group P-43m, lies 45 meV per atom below the crystal."]}, "run_times": {"this_property": ["HSE06 single point (8 atoms, 48 k-points): 8 s on 16 vCPUs (AMD EPYC).", "r²SCAN DFPT permittivity and Born charges with their ground state (8 atoms, 240 k-points, further k-points of its own for the field's response): 15 s on 16 vCPUs (AMD EPYC).", "pydefect, image-charge correction: 2 s on 4 vCPUs (AMD EPYC).", "HSE06 ΔSCF core-level binding energy from a ground state and a spin-polarised core-hole run (72 atoms, 6 k-points): 23 min on 16 vCPUs (AMD EPYC).", "r²SCAN single point (8 atoms, 54 k-points): 7 s on 4 vCPUs (AMD EPYC).", "r²SCAN ΔSCF core-level binding energy from a ground state and a spin-polarised core-hole run (72 atoms, 6 k-points): 64 s on 16 vCPUs (AMD EPYC).", "Together these used 6.5 vCPU-hours."]}}